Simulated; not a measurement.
{"formula": "La2IrSi", "space_group": "Amm2", "property": "optical response and colour of a metal", "method": {"name": "r²SCAN", "program": "dft", "known_error": "In our tests on 21 metals, its reflectance near 633 nm missed the measured one by 4 percentage points in the median, but by 19 to 28 in copper, TiN and AuAl₂, and in an earlier test by 38 in VN."}, "notes": ["The spectrum is that of independent particles, without local fields or spin–orbit coupling. The free electrons' damping isn't calculated, but taken as 0.1 eV. The transitions between bands are smeared by 0.1 eV, and their lifetimes, which would smooth peaks and dips, are left out.", "A reflectance is a flat surface's at normal incidence, and the colour is that of its mirror reflection in daylight. They and ε are means over polarisations. The film is free-standing and has that mean ε, and the sunlight is AM1.5G. The sphere is far smaller than the wavelength, and a value for a range is a mean over photon energy.", "r²SCAN misplaces the f levels of La, so the transitions from or to them are unreliable.", "The lowest plasmon is taken as the first energy at which ε₁ rises through zero with an ε₂ under 2, or under 5 if that zero is sharp. The strongest peak of energy loss can lie far higher. Over 8 eV ε₁ often grazes zero, so the plasmon can be many eV wide, and another zero could have counted. Its energy hasn't been tested against measurement."], "structure": {"cell": {"a": 4.295, "b": 4.477, "c": 10.521}, "sites": [["La", "2a", 0, 0, 0], ["La", "2b", 0.5, 0, 0.2864], ["Ir", "2a", 0, 0, 0.7077], ["Si", "2b", 0.5, 0, 0.5885]], "relaxed_in": "r²SCAN", "starting_structure": "a calculated one from the Alexandria database"}, "values": {"unscreened_plasma_energy_of_free_electrons_eV": 3.01, "least_unscreened_plasma_energy_over_polarisations_eV": 1.75, "polarisation_of_plasmon_and_onset": "along b", "lowest_plasmon_eV": 13.09, "interband_onset_eV": null, "reflectance_percent": {"450 nm": 49, "550 nm": 50, "633 nm": 49, "650 nm": 49}, "permittivity_at_633_nm": {"ε1": 3.7, "ε2": 17}, "interband_ε2": {"0.5 eV": 54, "0.75 eV": 44, "1 eV": 37, "1.25 eV": 31, "1.5 eV": 21, "2 eV": 17, "3 eV": 12, "5 eV": 9.3}, "colour_CIELAB": {"L*": 76, "a*": -2, "b*": 1, "C*": 3}, "sunlight_absorbed_by_an_opaque_piece_percent": 44, "daylight_through_a_10_nm_film_percent": 25, "width_of_hyperbolic_range_eV": 0.0, "absorption_of_a_small_sphere_in_water_um2_per_um3": {"400 to 700 nm": 16, "700 to 1350 nm": 5.8}, "mean_interband_ε2_from_800_to_2500_nm": 36}, "ground_state": {"method": "r²SCAN", "program": "dft", "energy_above_hull_meV_per_atom": 66, "magnetic_order": "none"}, "notes_on_the_results": {"notes": ["The free electrons' plasma energy is 3.01 eV (3.5 along a, 3.5 along b and 1.8 along c). The plasmon is given for light polarised along b, where the crystal conducts best. That polarisation's ε₁ first rises through zero at 1.70 eV, but with an ε₂ of 12 that is too damped to count as a plasmon. The lowest zero that is sharp, or has little loss, is the plasmon at 13.09 eV.", "Up to 8 eV, the mean ε₂ of the transitions between bands has a local peak of 10 at 4.7 eV. For light polarised along b, the ε₂ of the transitions between bands is already over 1 at 0.3 eV, the lowest energy that is looked at, so no onset is given. A clear window, in which it stays under 1 just above the plasmon, is looked for only where the plasmon lies under 5 eV.", "At 633 nm, by axis, ε is −2.7 + 14i along a, 3.2 + 15i along b and 11 + 22i along c. Depending on the polarisation, it reflects 52% along a, 46% along b and 50% along c, a contrast of 6 points.", "The absorption of a small sphere of it in water has no strong, clear peak between 0.5 and 5 eV, but rises to 55 μm² per μm³ by 5 eV. The sphere's plasmon needs ε₁ near −3.5 and a small ε₂.", "From 0.3 eV, the lowest energy that is looked at, to 2.09 eV, ε₁ is negative for one polarisation and positive for another, and that is the widest of several such stretches. But to count as hyperbolic it has to be larger in size than ε₂ in both, and no such range is 0.05 eV wide. Within that stretch it comes nearest at 0.30 eV, where ε is −49 + 108i along a, −65 + 99i along b and 41 + 43i along c."]}, "run_times": {"this_property": ["r²SCAN single point with independent-particle optics (4 atoms, 560 k-points, 140-point k-mesh for the optics, 81 bands, k·p interpolation between the k-points): 72 s on 4 vCPUs (Intel Xeon)."]}}